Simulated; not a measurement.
{"formula": "Tl2Mn2O7", "space_group": "Fd-3m", "property": "band gap and magnetic moments under pressure", "method": {"name": "r²SCAN+U (U = 1.7 eV on Mn), from cells of slightly less and more volume with the shape and atoms relaxed, at 0 K", "program": "dft", "known_error": "In our tests of r²SCAN on nine mostly stiff crystals without moments, the gap's dE/d ln V was on average 1.0 eV from the measured one and its dE/dP 7 meV per GPa, though a soft crystal's error per GPa can be many times that, and those tests say nothing of a magnet's slopes."}, "notes": ["The slopes leave out spin–orbit coupling, which can change them.", "The remaining notes are on the crystal's structure and ground state.", "In our tests on oxides, the gap in r²SCAN with a U missed measured ones by 0.5 eV on average, and was about as often too wide as too narrow.", "r²SCAN+U can choose the wrong magnetic order, or give one to a crystal that really has none."], "structure": {"origin_choice": 2, "cell": {"a": 9.92}, "sites": [["Tl", "16c", 0, 0, 0], ["Mn", "16d", 0.5, 0.5, 0.5], ["O", "8a", 0.125, 0.125, 0.125], ["O", "48f", 0.4247, 0.125, 0.125]], "relaxed_in": "r²SCAN+U (U = 1.7 eV on Mn)", "starting_structure": "a calculated one from the Materials Project"}, "values": {"gap_slope_with_pressure_meV_per_GPa": 18.0, "gap_slope_with_log_volume_eV": -3.53, "least_direct_gap_slope_with_log_volume_eV": -3.89, "log_moment_slope_with_log_volume": 0.75, "hydrostatic_bulk_modulus_GPa": 196}, "ground_state": {"method": "r²SCAN+U", "program": "dft", "energy_above_hull_meV_per_atom": 0, "band_gap_eV": 0.22, "band_gap_with_spin_orbit_eV": 0.21, "magnetic_order": "ferromagnetic"}, "notes_on_the_results": {"notes": ["With 1% less and more volume (steps of 0.01 in ln V), and the shape and atoms relaxed, in the same magnetic order, the pressure changes by +2.01 and −1.91 GPa, which is a bulk modulus of 196 GPa.", "The r²SCAN+U gap changes by +35 meV when squeezed and by −35 meV when stretched, so dE/d ln V is −3.53 eV and dE/dP is 18.0 meV per GPa.", "The least direct gap changes by +39 meV when squeezed and by −39 meV when stretched, so its dE/d ln V is −3.89 eV and its dE/dP is 19.8 meV per GPa.", "The integral of the spin density's size, which is 0.64 μB per atom, changes by −0.73% when squeezed and by +0.76% when stretched, so d ln m/d ln V is 0.75. The net moment doesn't change.", "The remaining notes are on the crystal's structure and ground state.", "The gap depends on the magnetic order: on the k-points of the final runs in r²SCAN+U, an order with opposed spins at +12.3 meV per Mn has a gap about 0.7 eV wider than the given order's."]}, "run_times": {"this_property": ["r²SCAN+U relaxation in a fixed cell, 3 runs (22 atoms, 6×6×6 k-mesh, spin-polarised): from 11 s (1 step) to 18 s (3 steps) on 16 vCPUs (AMD EPYC), summing to 46 s.", "r²SCAN+U single point with band energies, 2 runs (22 atoms, 6×6×6 k-mesh, bands at 29 k-points, spin-polarised): 14 to 16 s each on 16 vCPUs (AMD EPYC).", "Together these used 20 vCPU-minutes."]}}